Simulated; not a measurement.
{"material": "amorphous In₈₅Si₁₅ oxide", "nominal_atomic_percent": {"In": 33.01, "O": 61.17, "Si": 5.83}, "how_its_cells_were_made": "The learned potential PET-MAD-S 1.6 cooled 6 melts of about 103 atoms (starting temperature 3100 to 3600 K) at 68 to 79 K/ps, with its pressure corrected to DFT's, to 45% of their starting temperature, and then to 300 K in a few ps. VASP, in r²SCAN+rVV10 without spin, then relaxed each glass's atoms and volume at 0 K. Springs kept the hot anions from pairing. So fast a quench leaves more disorder than a real glass has, and the composition may really crystallise or unmix.", "cells": 6, "density": {"method": "The volume that VASP's r²SCAN+rVV10 gave after the learned potential's quench.", "known_error": "It was 4% from the measured density (root mean square) in 45 oxide glasses and dense films.", "g_per_cm3": 6.21}, "thermal_conductivity": {"method": "Calculated by the harmonic theory of Allen and Feldman, in r²SCAN+rVV10 without spin, by our plane-wave PAW DFT code. That relaxed each cell's atoms again at its volume, to 0.003 eV/Å, and found its force constants by perturbation theory, at 500 eV and Γ. They were interpolated to 4×4×4 wavevectors, with the long-ranged forces of the Born charges. A mode's diffusivity sums its couplings to the others by the heat flux, and we gave that sum's delta function a Gaussian's standard deviation of 0.99 to 1.1 meV, which is four spacings of the lower half of the modes. The modes have Bose–Einstein statistics, and the structure is frozen at every temperature. Anharmonicity, the long free paths of sound waves, any electrons' heat and a film's interfaces are left out.", "known_error": "It usually reads low, and it failed its check on films. For about 55 bulk oxide glasses at room temperature, it gave a median 0.8 of the measured value, and 0.65 to 1.1 for eight in ten. About a quarter of those were measured as diffusivities, which we multiplied by our own heat capacities. For 19 oxide and nitride films the median was 0.8 too, but that range was 0.5 to 1.6, and it predicted the changes between one laboratory's films no better than assuming none. In–Zn and In–Ga–Zn oxides read 0.45 to 0.75, and no oxide of Hf or Zr could be checked. Other temperatures are nearly unchecked, and the cold values can be much lower still, as Si₃N₄'s was at 100 K.", "numerical_tests": "In tests on three to fourteen oxide cells each, other k-points, a higher cutoff or HSE06 moved the value at 300 K by under 2%. Twice the atoms moved Al₂O₃'s by 2%, and SiO₂'s by −1 ± 8%. VASP's force constants, with our own sum, agreed within 3% in two cells.", "cautions": ["Some of these results are doubtful; see the notes after them."], "at_300_k_w_per_m_k": 0.712, "its_standard_error_over_the_cells": 0.02, "by_cell_at_300_k_w_per_m_k": {"1": 0.697, "2": 0.767, "3": 0.664, "4": 0.752, "5": 0.654, "6": 0.741}, "thermal_diffusivity_at_300_k_mm2_per_s": 0.298, "by_temperature_w_per_m_k": {"100 K": 0.412, "150 K": 0.535, "200 K": 0.618, "250 K": 0.674, "300 K": 0.712, "400 K": 0.759, "500 K": 0.784, "600 K": 0.799}, "notes_on_the_results": {"cautions": ["In cell 5, some interpolated modes away from Γ are imaginary, and are left out."]}}, "minimum_thermal_conductivity": {"method": "Cahill and Pohl's formula, for comparison, with the speeds of sound from Voigt's averages of VASP's r²SCAN+rVV10 elastic constants. For those a learned potential proposed how the ions follow a strain.", "known_error": "For about 75 oxides and nitrides, the value at 300 K was a median 1.0 times the measured one, and 0.7 to 1.6 for eight in ten. Such cells' Young's moduli average about a fifth under the measured ones, so the speeds are probably a tenth low.", "longitudinal_and_transverse_speeds_km_per_s": [5.02, 2.52], "at_300_k_w_per_m_k": 0.9, "at_high_temperature_w_per_m_k": 1.0}, "thermodynamics": {"method": "Our harmonic sums over the same r²SCAN+rVV10 modes of our DFT code, at constant volume.", "known_error": "They weren't checked against measurements. They leave out anharmonicity, expansion, the glass transition and the configurational entropy.", "heat_capacity_j_per_g_k": {"100 K": 0.172, "150 K": 0.25, "200 K": 0.309, "250 K": 0.352, "300 K": 0.384, "400 K": 0.426, "500 K": 0.45, "600 K": 0.465}, "vibrational_entropy_at_300_k_j_per_k_and_mole_of_atoms": 21.1, "zero_point_energy_mev_per_atom": 67.4}, "vibrations": {"method": "Our sums over the same harmonic r²SCAN+rVV10 modes and Allen–Feldman diffusivities of our DFT code, with the cells pooled. A participation ratio is 1 where all atoms share a mode's energy equally.", "known_error": "They weren't checked against measurements. In four cells of various glasses, VASP's wavenumbers agreed within about 5 cm⁻¹ (root mean square). So small a cell describes the lowest band poorly, and overstates a localised mode's participation ratio.", "columns": ["per cent of the modes", "their mean diffusivity in mm²/s", "per cent of the conductivity at 300 K", "their mean participation ratio at Γ", "per cent of the infrared intensity at Γ, by the Born charges of every cell"], "by_wavenumber_per_cm": {"0 to 100": [11.1, 0.528, 25.6, 0.25, 1.4], "100 to 200": [21.3, 0.376, 33.8, 0.33, 6.2], "200 to 300": [15.1, 0.225, 13.4, 0.34, 12.3], "300 to 400": [12.5, 0.218, 9.6, 0.26, 18.9], "400 to 500": [13.1, 0.241, 9.6, 0.27, 21.4], "500 to 600": [12.1, 0.202, 6.3, 0.25, 12.7], "600 to 700": [6.6, 0.092, 1.3, 0.1, 4.6], "700 to 800": [1.2, 0.013, 0.0, 0.04, 1.3], "800 to 900": [3.1, 0.043, 0.2, 0.06, 7.7], "900 to 1000": [3.0, 0.074, 0.2, 0.06, 9.4], "1000 to 1100": [1.0, 0.063, 0.0, 0.03, 3.8], "1100 to 1200": [0.1, 0.023, 0.0, 0.02, 0.2]}}, "dielectric_response": {"method": "Perturbation theory in r²SCAN+rVV10 by our DFT code, on a shifted 2×2×2 mesh, with the ions' part from the harmonic modes at Γ. One soft mode can dominate that part in a cell, so these are medians over every cell.", "known_error": "These weren't themselves checked against measurements. In 356 oxide cells both constants were a median 2% above those of a method in VASP, whose static constant erred by about 25% against measured oxides. That one was 1.6 to 1.8 times too high for five of nine films with much La or Zr, and only 0.4 to 0.6 of the four highest measured constants, those of Nb₂O₅, SrTa₂O₆, LaLuO₃ and a bismuth borate.", "electronic_dielectric_constant": 4.04, "static_dielectric_constant": 14.2, "mean_born_charges_e": {"In": 3.25, "O": -2.06, "Si": 3.25}}, "run_times": ["r²SCAN+rVV10 relaxation, perturbation theory with a field and Allen–Feldman sums in our DFT code, 6 runs (103 atoms): 616 to 839 s each on 16 vCPUs (AMD EPYC)."]}